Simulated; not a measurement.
{"formula": "BiIn2Te4", "space_group": "P4/nnc", "property": "Seebeck coefficient against doping and temperature", "of": {"carriers": "holes"}, "method": {"name": "Boltzmann equation at a constant relaxation time, on HSE06's bands with spin–orbit coupling, as our own script fitted them to its levels and r²SCAN's", "program": "The DFT code and BoltzTraP2 26.3.1", "known_error": "In our tests on 16 doped crystals with gaps under 1 eV in r²SCAN, it missed 66 measured coefficients by 20 μV/K in the median, and nine in ten by under 70. Our checks add no k-points between the lines that a note describes, so a value can occasionally be off by several times what they show, above all where many bands cross near an edge, as in a supercell."}, "notes": ["Each mass is that of one parabolic band with as many holes and the same conductivity or Seebeck coefficient. Those are of the holes alone, and count the undoped crystal's own among them.", "The values without an axis are for grains of all orientations side by side.", "While one sign of carrier conducts, the coefficient depends on how the relaxation time changes with energy, and not on its length. The second set of values has scattering in proportion to the density of states, which in doped crystals missed measurements by more, nearly always falling short, and sometimes had the wrong sign.", "The highest power factor is sought among the dopings of 10¹⁷ to 10²¹ per cm³ that give the coefficient the carriers' own sign, and leave the Fermi level within 0.5 eV of the gap.", "Doping only moves the Fermi level in the static crystal's bands, which is crude at 10²¹ per cm³. Phonon drag and polarons are left out, and whether the crystal can be so doped or so heated isn't calculated.", "The remaining notes are on the crystal's structure and ground state.", "Without spin–orbit coupling, the gap in r²SCAN+rVV10 of a compound of Pb, Bi or Po can be far wider than the real one, as it is in PbTe and Bi₂Te₃.", "With spin–orbit coupling a gap in r²SCAN+rVV10 is usually too narrow, so it needn't be nearer the real one than the gap without."], "caution": "Some of these results are doubtful; see the notes after them.", "structure": {"origin_choice": 2, "cell": {"a": 8.384, "c": 14.371}, "sites": [["Bi", "4e", 0.25, 0.25, 0.1386], ["In", "4c", 0.25, 0.75, 0.75], ["In", "4d", 0.25, 0.75, 0], ["Te", "16k", 0.0588, 0.5751, 0.1258]], "relaxed_in": "r²SCAN+rVV10", "starting_structure": "a guess, made by putting other elements into another crystal's structure, and relaxing or resizing it with learned potentials"}, "values": {"net_doping_per_cm3": [1e+18, 1e+19, 1e+20, 1e+21], "seebeck_coefficient_microvolt_per_K": {"300 K": [504, 309, 130, 25], "600 K": [588, 390, 198, 56], "900 K": [616, 441, 247, 82]}, "seebeck_coefficient_with_scattering_by_density_of_states_microvolt_per_K": {"300 K": [450, 257, 93, -38], "600 K": [537, 340, 149, -17], "900 K": [574, 387, 191, 13]}, "seebeck_coefficient_by_axis_microvolt_per_K": {"a": {"300 K": [507, 312, 132, 19], "600 K": [587, 389, 196, 49], "900 K": [614, 438, 243, 77]}, "c": {"300 K": [465, 270, 104, null], "600 K": [599, 403, 229, 109], "900 K": [638, 485, 297, 128]}}, "conductivity_over_relaxation_time_1e18_per_ohm_m_s": {"300 K": [0.044, 0.43, 3.9, 18], "600 K": [0.035, 0.34, 3.2, 17], "900 K": [0.028, 0.26, 2.4, 15]}, "conductivity_over_relaxation_time_by_axis_1e18_per_ohm_m_s": {"a": {"300 K": [0.061, 0.61, 5.6, 25], "600 K": [0.049, 0.48, 4.5, 23], "900 K": [0.039, 0.36, 3.4, 20]}, "c": {"300 K": [0.0089, 0.085, 0.58, null], "600 K": [0.006, 0.059, 0.53, 5.2], "900 K": [0.0057, 0.051, 0.5, 4.5]}}, "undoped_seebeck_coefficient_microvolt_per_K": {"600 K": 765, "900 K": 527}, "undoped_seebeck_coefficient_with_scattering_by_density_of_states_microvolt_per_K": {"600 K": 964, "900 K": 632}, "undoped_seebeck_coefficient_by_axis_microvolt_per_K": {"a": {"600 K": 784, "900 K": 540}, "c": {"600 K": 500, "900 K": 366}}, "undoped_conductivity_over_relaxation_time_1e18_per_ohm_m_s": {"600 K": 0.00015, "900 K": 0.0085}, "undoped_conductivity_over_relaxation_time_by_axis_1e18_per_ohm_m_s": {"a": {"600 K": 0.00021, "900 K": 0.012}, "c": {"600 K": 3e-05, "900 K": 0.0019}}, "undoped_carriers_of_each_sign_per_cm3": {"600 K": 3700000000000000.0, "900 K": 2.8e+17}, "fermi_level_below_the_valence_band_top_eV": {"300 K": [-0.09, -0.03, 0.06, 0.25], "600 K": [-0.24, -0.12, 0.02, 0.23], "900 K": [-0.41, -0.23, -0.05, 0.2]}, "conductivity_mass_in_electron_masses": {"300 K": [0.64, 0.65, 0.72, 1.5], "600 K": [0.82, 0.82, 0.89, 1.7], "900 K": [1.1, 1.1, 1.2, 1.9]}, "seebeck_mass_in_electron_masses": {"300 K": [1.1, 1.1, 1.1, 0.83], "600 K": [1.0, 1.0, 1.0, 0.94], "900 K": [1.0, 1.0, 1.0, 0.96]}, "highest_power_factor_over_relaxation_time_1e10_W_per_m_K2_s": {"300 K": 6.8, "600 K": 13, "900 K": 17}, "doping_at_that_power_factor_per_cm3": {"300 K": 7e+19, "600 K": 1e+20, "900 K": 2e+20}, "seebeck_coefficient_at_that_power_factor_microvolt_per_K": {"300 K": 157, "600 K": 174, "900 K": 180}, "gap_of_these_bands_eV": 1.17}, "ground_state": {"method": "r²SCAN+rVV10", "program": "dft", "energy_above_hull_meV_per_atom": 0, "magnetic_order": "none"}, "notes_on_the_results": {"notes": ["The bands are r²SCAN's, corrected by a fit to HSE06's own levels at 33 k-points. Near the edges the fit misses a point that is left out of it by about 2 meV, on average.", "The bands have a gap of 1.17 eV, against a gap of 0.97 eV in r²SCAN with spin–orbit coupling.", "The sums count the calculated bands' states within 1.2 eV of the band edges, with BoltzTraP2's limit on the Fermi function's argument (fd._FD_XMAX) set to 60. For the second set, our script finds the mean squared velocity at each energy in bins of 0.005 meV, on up to eight randomly shifted k-meshes.", "BoltzTraP2 interpolated the bands from 182 k-points that symmetry leaves distinct, and misses further points near the edges by about 1 meV. The crystal's lattice planes lie up to 14.4 Å apart, so each k-point near a band edge was put on a line of 12 across the zone, at right angles to those planes. As a check, the sums were repeated with lines of half as many, and with a Fourier series that is smoother from one line to the next, each time with other random shifts. That changes the given tables of Seebeck coefficients and conductivities by 5% or less, with a coefficient's size taken as at least 86 μV/K and at most 500. Any that it changes by over 5%, or doesn't give, is null, as is an axis's coefficient wherever its conductivity is. So is any mass or power factor that rests on one, or itself changes by over 10%, or whose best doping isn't settled.", "The undoped crystal's own electrons and holes change the coefficient by 10 μV/K or more up to 10¹⁸ per cm³ at 900 K, and the second set's often at heavier doping and lower temperature too. Those values hang on the gap, and on giving electrons and holes the same relaxation time.", "The undoped values hang on the gap, and the coefficient above all on the assumption that electrons and holes have the same relaxation time. At 600 K they hold only for a perfect crystal, since a real one's defects can outnumber so few carriers. At 300 K so few carriers cross the gap that they aren't given.", "The remaining notes are on the crystal's structure and ground state.", "The ground state's band edges weren't searched for again with spin–orbit coupling, so its gap with that may be too wide."]}, "run_times": {"this_property": ["r²SCAN single point (28 atoms, 8 k-points): 25 s on 4 vCPUs (AMD EPYC).", "r²SCAN single point (28 atoms, 75 k-points): 19 s on 16 vCPUs (AMD EPYC).", "r²SCAN single point with band energies, 4 runs (28 atoms, 8 k-points): from 20 s (bands at 12 k-points) to 42 s (bands at 46 k-points) on 16 vCPUs (AMD EPYC), summing to 1.9 min.", "r²SCAN+SOC single point with band energies, 6 runs (28 atoms, 8 k-points): from 15 s (bands at 3 k-points) to 4.7 min (bands at 29 k-points) on 16 vCPUs, summing to 17 min.", "Gaussian-process model of a hybrid's correction to the bands, 3 runs: 1 to 2 s each on 4 vCPUs (AMD EPYC), summing to 5 s.", "HSE06+SOC single point with band energies, 5 runs (28 atoms, 4 k-points, bands at 6 k-points, light settings): 5.6 to 7.3 min each on 32 vCPUs (Intel Xeon), summing to 32 min.", "r²SCAN+SOC single point with band energies, 3 runs (28 atoms, 8 k-points): from 1.9 min to 7.1 min (both of those: bands at 28 k-points) on 16 vCPUs (Intel Xeon), summing to 12 min.", "BoltzTraP2, band interpolation and Boltzmann transport, 3 runs (28 atoms, 21 bands): from 7 s to 9 s (both of those: 182 irreducible k-points) on 4 vCPUs (AMD EPYC), summing to 25 s.", "Together these used 25 vCPU-hours."]}}